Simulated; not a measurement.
{"formula": "SiH", "space_group": "P-3m1", "property": "band gap under pressure", "method": {"name": "r²SCAN+rVV10, from cells of slightly less and more volume with the shape and atoms relaxed, at 0 K", "program": "dft", "known_error": "In our tests of r²SCAN on nine mostly stiff crystals without moments, the gap's dE/d ln V was on average 1.0 eV from the measured one and its dE/dP 7 meV per GPa, though a soft crystal's error per GPa can be many times that."}, "notes": ["Its molecules, chains or layers are only weakly bound to one another, so the modulus, and any slope per GPa, is rough.", "The remaining notes are on the crystal's structure and ground state.", "The gap in r²SCAN+rVV10 is typically 20 to 30% too narrow, by our tests."], "values": {"gap_slope_with_pressure_meV_per_GPa": -99.3, "gap_slope_with_log_volume_eV": 1.19, "least_direct_gap_slope_with_log_volume_eV": 2.01, "hydrostatic_bulk_modulus_GPa": 11.9}, "structure": {"cell": {"a": 3.869, "c": 4.992}, "sites": [["Si", "2d", "1/3", "2/3", 0.0717], ["H", "2d", "1/3", "2/3", 0.3706]], "relaxed_in": "r²SCAN+rVV10", "starting_structure": "a measured one from the Crystallography Open Database"}, "ground_state": {"method": "r²SCAN+rVV10", "program": "dft", "energy_above_hull_meV_per_atom": 49, "band_gap_eV": 2.22, "magnetic_order": "none"}, "notes_on_the_results": {"notes": ["With 2% less and more volume (steps of 0.02 in ln V), and the shape and atoms relaxed, the pressure changes by +0.28 and −0.20 GPa, which is a bulk modulus of 11.9 GPa. Each 1% of volume changes a by 0.04% and c by 0.93%.", "The r²SCAN+rVV10 gap changes by −24 meV when squeezed and by +23 meV when stretched, so dE/d ln V is 1.19 eV and dE/dP is −99.3 meV per GPa.", "The least direct gap changes by −43 meV when squeezed and by +37 meV when stretched, so its dE/d ln V is 2.01 eV and its dE/dP is −168.0 meV per GPa.", "The remaining notes are on the crystal's structure and ground state.", "Its volume ends 6% smaller and its cell's c ends 8% shorter than in the measured structure from which it began. The calculation leaves out thermal and zero-point expansion."]}, "run_times": {"this_property": ["r²SCAN+rVV10 relaxation in a fixed cell, 5 runs (4 atoms, 800 k-points): from 6 s (2 steps) to 15 s (4 steps) on 4 vCPUs (AMD EPYC), summing to 44 s.", "r²SCAN+rVV10 single point with band energies, 3 runs (4 atoms, 144 k-points, bands at 40 k-points): 4 to 5 s each on 4 vCPUs (AMD EPYC), summing to 14 s.", "Together these used 3.9 vCPU-minutes."]}}